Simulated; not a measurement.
{"formula": "C11H12ClO4P", "space_group": "P-1", "property": "band gap under pressure", "method": {"name": "r²SCAN+rVV10, from cells of slightly less and more volume with the shape and atoms relaxed, at 0 K", "program": "dft", "known_error": "In our tests of r²SCAN on nine mostly stiff crystals without moments, the gap's dE/d ln V was on average 1.0 eV from the measured one and its dE/dP 7 meV per GPa, though a soft crystal's error per GPa can be many times that."}, "notes": ["Its molecules, chains or layers are only weakly bound to one another, so the modulus, and any slope per GPa, is rough.", "The remaining notes are on the crystal's structure and ground state.", "In a crystal of molecules, the gap in r²SCAN+rVV10 was typically 35 to 45% narrower than by G₀W₀ in our tests."], "caution": "Some of these results are doubtful; see the notes after them.", "structure": {"cell": {"a": 7.172, "b": 7.74, "c": 10.895, "alpha": 80.62, "beta": 71.45, "gamma": 87.9}, "sites": [["C", "2i", 0.0384, 0.1345, 0.24], ["C", "2i", 0.0627, 0.681, 0.1007], ["C", "2i", 0.064, 0.495, 0.1507], ["C", "2i", 0.1041, 0.2345, 0.8947], ["C", "2i", 0.1186, 0.5942, 0.804], ["C", "2i", 0.1318, 0.7731, 0.7591], ["C", "2i", 0.2009, 0.6719, 0.4272], ["C", "2i", 0.2209, 0.2197, 0.1959], ["C", "2i", 0.2324, 0.3991, 0.1521], ["C", "2i", 0.2973, 0.3271, 0.8299], ["C", "2i", 0.3044, 0.2248, 0.477], ["H", "2i", 0.0277, -0.0059, 0.2734], ["H", "2i", 0.1083, 0.0966, 0.9322], ["H", "2i", 0.1511, 0.6305, 0.3515], ["H", "2i", 0.1187, 0.602, 0.5235], ["H", "2i", 0.1835, 0.8127, 0.4252], ["H", "2i", 0.1749, 0.2541, 0.4467], ["H", "2i", 0.2736, 0.8394, 0.7283], ["H", "2i", 0.352, 0.1467, 0.198], ["H", "2i", 0.3741, 0.4662, 0.1175], ["H", "2i", 0.394, 0.2928, 0.8902], ["H", "2i", 0.3312, 0.0846, 0.4861], ["H", "2i", 0.4307, 0.2971, 0.4055], ["P", "2i", 0.4215, 0.2435, 0.6764], ["O", "2i", 0.289, 0.5141, 0.8097], ["O", "2i", 0.2635, 0.2824, 0.603], ["O", "2i", 0.4034, 0.6257, 0.4071], ["O", "2i", 0.4807, 0.0599, 0.7001], ["Cl", "2i", 0.2863, 0.7935, 0.0309]], "relaxed_in": "r²SCAN+rVV10", "starting_structure": "a measured one from the Crystallography Open Database"}, "values": {"gap_slope_with_pressure_meV_per_GPa": -75.0, "gap_slope_with_log_volume_eV": 0.95, "least_direct_gap_slope_with_log_volume_eV": 0.92, "hydrostatic_bulk_modulus_GPa": 12.7}, "ground_state": {"method": "r²SCAN+rVV10", "program": "dft", "energy_above_hull_meV_per_atom": 237, "band_gap_eV": 2.72, "magnetic_order": "none"}, "notes_on_the_results": {"notes": ["With 2% less and more volume (steps of 0.02 in ln V), and the shape and atoms relaxed, the pressure changes by +0.28 and −0.23 GPa, which is a bulk modulus of 12.7 GPa. Each 1% of volume changes a by 0.30%, b by 0.37% and c by 0.41%, and the angles too.", "The r²SCAN+rVV10 gap changes by −19 meV when squeezed and by +19 meV when stretched, so dE/d ln V is 0.95 eV and dE/dP is −75.0 meV per GPa.", "The least direct gap changes by −18 meV when squeezed and by +19 meV when stretched, so its dE/d ln V is 0.92 eV and its dE/dP is −72.6 meV per GPa.", "A slope of under 1 eV in the volume is within the method's error, so even its sign is unsure.", "The remaining notes are on the crystal's structure and ground state.", "The crystal's relaxation moved far from the starting structure.", "Its volume ends 7% smaller than in the measured structure from which it began. The calculation leaves out thermal and zero-point expansion."]}, "run_times": {"this_property": ["r²SCAN+rVV10 relaxation in a fixed cell, 11 runs (58 atoms, 84 k-points): from 31 s (1 step) to 3.6 min (12 steps) on 16 vCPUs (Intel Xeon), summing to 23 min.", "r²SCAN+rVV10 single point with band energies, 3 runs (58 atoms, 18 k-points, bands at 67 k-points): 25 to 34 s each on 16 vCPUs (Intel Xeon), summing to 89 s.", "Together these used 6.5 vCPU-hours."]}}